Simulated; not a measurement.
{"series": "Permittivity and gap: perovskite AZrO₃ with 4 Sn for Zr in 8 formula units, with its cations in a quasi-random order, stress-free", "what_changes": "A", "about": "These values are gathered from the members' own records, and the series may have further members that aren't given here. A pair of members is compared in the methods that have both. The methods disagree on it if two put it in opposite orders, each by more than any stated margin, and it's otherwise too close to tell if one is within that margin. Signs are counted likewise. A percentage is null where the mean size is within the margin. Agreement between methods doesn't show that they're right.", "quantities": [{"quantity": "1000 over the mean static permittivity", "methods_and_checks": ["DFT in VASP at 0 K, in small ordered cells, from structures that the learned potential PET-MAD proposed. Each functional has its own relaxations. A ferroelectric cell's permittivity is that of one frozen domain. So a dopant or strain that makes it more polar can lower it here, and yet raise it at room temperature, by bringing the Curie point nearer. No such permittivity has a check against measurements. Of the checks against measurements that bear on such cells, r²SCAN+rVV10 passed 2 and missed 1, as the members' records say. It missed the check of changes with doping and alloying. A doped cell is one arrangement in one shape of cell, either of which can decide the sign of a change."], "members": [{"member": "Ba", "note": "As the cell repeats, its added Sn atoms form an endless network of sites under 4 Å apart. Its own record lists a doubt.", "r²SCAN+rVV10": 37.6, "PBEsol": 31.7, "LDA": 34.5}, {"member": "Sr", "note": "As the cell repeats, its added Sn atoms form an endless network of sites under 4 Å apart.", "r²SCAN+rVV10": 44.7, "PBEsol": 42.1, "LDA": 45.6}], "agreement": {"margin": 0.5, "all methods": {"on_each_member's_sign": {"agree": 2, "disagree": 0}, "on_each_pair's_order": {"agree": 1, "disagree": 0}}, "PBEsol against r²SCAN+rVV10": {"on_each_member's_sign": {"agree": 2, "disagree": 0}, "on_each_pair's_order": {"agree": 1, "disagree": 0}, "mean_difference": -4.25, "mean_absolute_difference_as_percent_of_the_mean_size": 10.3, "mean_absolute_difference_in_changes_between_members_as_percent_of_their_mean_size": 46.5}, "LDA against r²SCAN+rVV10": {"on_each_member's_sign": {"agree": 2, "disagree": 0}, "on_each_pair's_order": {"agree": 1, "disagree": 0}, "mean_difference": -1.1, "mean_absolute_difference_as_percent_of_the_mean_size": 4.9, "mean_absolute_difference_in_changes_between_members_as_percent_of_their_mean_size": 56.3}}}, {"quantity": "the permittivity between fields of ±1 MV/cm along the most polarisable axis", "methods_and_checks": ["DFT in VASP at 0 K, in small ordered cells, from structures that the learned potential PET-MAD proposed. Each functional has its own relaxations. For such cells it has no check against measurements. A doped cell is one arrangement in one shape of cell, either of which can decide the sign of a change."], "members": [{"member": "Ba", "note": "As the cell repeats, its added Sn atoms form an endless network of sites under 4 Å apart. Its own record lists a doubt.", "r²SCAN+rVV10": 26.8, "PBEsol": 32.4, "LDA": 29.3}, {"member": "Sr", "note": "As the cell repeats, its added Sn atoms form an endless network of sites under 4 Å apart.", "r²SCAN+rVV10": 23.0, "PBEsol": 25.1, "LDA": 23.0}], "agreement": {"margin": 0.8, "all methods": {"on_each_member's_sign": {"agree": 2, "disagree": 0}, "on_each_pair's_order": {"agree": 1, "disagree": 0}}, "PBEsol against r²SCAN+rVV10": {"on_each_member's_sign": {"agree": 2, "disagree": 0}, "on_each_pair's_order": {"agree": 1, "disagree": 0}, "mean_difference": 3.85, "mean_absolute_difference_as_percent_of_the_mean_size": 15.5, "mean_absolute_difference_in_changes_between_members_as_percent_of_their_mean_size": 92.1}, "LDA against r²SCAN+rVV10": {"on_each_member's_sign": {"agree": 2, "disagree": 0}, "on_each_pair's_order": {"agree": 1, "disagree": 0}, "mean_difference": 1.25, "mean_absolute_difference_as_percent_of_the_mean_size": 5.0, "mean_absolute_difference_in_changes_between_members_as_percent_of_their_mean_size": 65.8}}}, {"quantity": "the gap, in eV", "methods_and_checks": ["DFT in VASP at 0 K, in small ordered cells, from structures that the learned potential PET-MAD proposed. Each functional has its own relaxations, but for the hybrids and any G₀W₀, which are on the r²SCAN+rVV10 structures. Of the checks against measurements that bear on such cells, HSE06 passed 1 and missed none, as the members' records say. A doped cell is one arrangement in one shape of cell, either of which can decide the sign of a change."], "members": [{"member": "Ba", "note": "As the cell repeats, its added Sn atoms form an endless network of sites under 4 Å apart. Its own record lists a doubt.", "r²SCAN+rVV10": 3.65, "PBEsol": 2.94, "LDA": 3.22, "HSE06": 4.65, "dielectric-dependent hybrid": 5.01}, {"member": "Sr", "note": "As the cell repeats, its added Sn atoms form an endless network of sites under 4 Å apart.", "r²SCAN+rVV10": 4.01, "PBEsol": 3.26, "LDA": 3.51, "HSE06": 5.03, "dielectric-dependent hybrid": 5.53}], "agreement": {"margin": 0.02, "all methods": {"on_each_member's_sign": {"agree": 2, "disagree": 0}, "on_each_pair's_order": {"agree": 1, "disagree": 0}}, "PBEsol against r²SCAN+rVV10": {"on_each_member's_sign": {"agree": 2, "disagree": 0}, "on_each_pair's_order": {"agree": 1, "disagree": 0}, "mean_difference": -0.73, "mean_absolute_difference_as_percent_of_the_mean_size": 19.1, "mean_absolute_difference_in_changes_between_members_as_percent_of_their_mean_size": 11.1}, "LDA against r²SCAN+rVV10": {"on_each_member's_sign": {"agree": 2, "disagree": 0}, "on_each_pair's_order": {"agree": 1, "disagree": 0}, "mean_difference": -0.465, "mean_absolute_difference_as_percent_of_the_mean_size": 12.1, "mean_absolute_difference_in_changes_between_members_as_percent_of_their_mean_size": 19.4}, "HSE06 against r²SCAN+rVV10": {"on_each_member's_sign": {"agree": 2, "disagree": 0}, "on_each_pair's_order": {"agree": 1, "disagree": 0}, "mean_difference": 1.01, "mean_absolute_difference_as_percent_of_the_mean_size": 26.4, "mean_absolute_difference_in_changes_between_members_as_percent_of_their_mean_size": 5.6}, "dielectric-dependent hybrid against r²SCAN+rVV10": {"on_each_member's_sign": {"agree": 2, "disagree": 0}, "on_each_pair's_order": {"agree": 1, "disagree": 0}, "mean_difference": 1.44, "mean_absolute_difference_as_percent_of_the_mean_size": 37.6, "mean_absolute_difference_in_changes_between_members_as_percent_of_their_mean_size": 44.4}}}]}